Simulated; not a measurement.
{"formula": "KYGe2O6", "space_group": "C2/c", "property": "relaxed structure and formation energy", "method": {"name": "r²SCAN", "program": "dft", "known_error": "On oxides and halides in our tests, it missed measured formation enthalpies by 0.07 eV per atom and volumes by 1% on average. Its competing phases and elements may have used any of our builds. Put on one zero, their energies agreed within 0.13 meV per atom in nine of ten, but about one magnetic run in fifty ended in another state."}, "notes": ["A learned potential took the relaxation's first steps, and DFT finished it. No distortion of lower symmetry was looked for, except any that an order of spins or orbitals brings, so the crystal may be unstable against one.", "The hull is built from a list of measured and predicted phases of these elements, in the same method. Most of those were relaxed by a learned potential and then loosely by DFT, which in a few left the potential's cell as it was.", "In our tests the cohesive energies of 22 transition metals missed by 0.4 eV per atom on average, and a compound carries its elements' errors in proportion.", "A label such as O1 counts that element's sites, in the structure's order.", "The formation energy is relative to bcc K, hcp Y (ferromagnetic in r²SCAN, unlike the real metal; the moments lower that metal by about 40 meV per Y atom), diamond Ge and O₂ molecules.", "Our list of phases has no other structure of this formula, so none was compared.", "The gap in r²SCAN is typically 20 to 30% too narrow, by our tests."], "structure": {"cell": {"a": 10.56, "b": 9.883, "c": 5.676, "beta": 103.87}, "sites": [["K", "4e", 0, 0.1803, 0.25], ["Y", "4e", 0, 0.6093, 0.25], ["Ge", "8f", 0.2167, 0.0864, 0.7822], ["O", "8f", 0.1136, 0.4281, 0.1376], ["O", "8f", 0.1483, 0.2435, 0.7145], ["O", "8f", 0.1531, 0.0159, 0.0197]], "relaxed_in": "r²SCAN", "before_relaxation": {"source": "a guess, made by putting other elements into another crystal's structure, and relaxing or resizing it with learned potentials", "space_group": "C2/c", "cell": {"a": 10.591, "b": 9.86, "c": 5.7, "beta": 104.16}, "sites": [["K", "4e", 0, 0.1812, 0.25], ["Y", "4e", 0, 0.6098, 0.25], ["Ge", "8f", 0.2166, 0.0859, 0.7815], ["O", "8f", 0.114, 0.4287, 0.1371], ["O", "8f", 0.1485, 0.2435, 0.7137], ["O", "8f", 0.1532, 0.016, 0.0183]]}}, "values": {"formation_energy_eV_per_atom": -2.446, "energy_above_hull_meV_per_atom": 0, "cohesive_energy_eV_per_atom": 5.42, "band_gap_eV": 4.35, "gap_is_direct": true, "least_direct_gap_eV": 4.35, "density_g_per_cm3": 4.26, "volume_Å3_per_atom": 14.38, "magnetic_order": "none", "dimensions_of_bonding": 3, "is_polar": false, "nearest_neighbours_Å": {"Ge–O": 1.72, "Y–O": 2.18, "K–O": 2.74}, "neighbours": {"K": "8 O at 2.74 to 2.87 Å", "Y": "6 O (2 at 2.18, 2 at 2.27 and 2 at 2.33 Å) [YO₆ octahedron, angles 78 to 104°]", "Ge": "4 O (1 at 1.72, 1 at 1.75 and 2 at 1.79 Å) [GeO₄ tetrahedron, angles 106 to 119°]", "O1": "1 Ge at 1.75 Å, 2 Y at 2.27 and 2.33 Å and 1 K at 2.87 Å", "O2": "1 Ge at 1.72 Å, 1 Y at 2.18 Å and 1 K at 2.80 Å", "O3": "2 Ge at 1.79 Å (136° apart) and 2 K at 2.74 and 2.82 Å"}, "shortest_distances_of_other_pairs_Å": {"Ge–Ge": 3.31, "K–Ge": 3.45, "Y–Ge": 3.5, "K–Y": 3.52, "Y–Y": 3.57}, "lowest_mixture_of_other_formulas": [{"formula": "Y2Ge2O7", "space_group": "Fd-3m", "share_of_atoms": 0.44, "formation_energy_eV_per_atom": -2.854, "structure_is_from": "the Materials Project"}, {"formula": "K2Ge4O9", "space_group": "P-3c1", "share_of_atoms": 0.3, "formation_energy_eV_per_atom": -1.929}, {"formula": "K3YGe2O7", "space_group": "P6_3/mmc", "share_of_atoms": 0.26, "formation_energy_eV_per_atom": -2.343, "structure_is_by_analogy": true}], "energy_above_that_mixture_meV_per_atom": -3}, "notes_on_the_results": {"notes": ["Through its 6 O, Y shares edges with 2 Y, and corners with 6 Ge. Through its 4 O, Ge shares corners with 3 Y and 2 Ge (Ge–O–Ge 136°). That count leaves out K.", "The relaxed crystal is itself among the listed phases, one built by analogy with a form of KScGe₂O₆.", "No moments survive from a start with parallel spins.", "The band gap is direct, at Γ."]}, "run_times": {"relaxation_and_ground_state": ["The learned potential PET-MAD, first guess at the structure, which DFT may not use (20 atoms): 12 s on 4 vCPUs (AMD EPYC).", "r²SCAN single point (20 atoms, 36 k-points, spin-polarised): 36 s on 4 vCPUs (Intel Xeon).", "r²SCAN single point (20 atoms, 144 k-points): 6 s on 16 vCPUs (AMD EPYC).", "r²SCAN relaxation (20 atoms, 36 k-points, 5 steps): 6 s on 16 vCPUs (AMD EPYC).", "r²SCAN single point with band energies, 2 runs (20 atoms, 36 k-points): 6 s (bands at 29 k-points) and 7 s (bands at 90 k-points) on 16 vCPUs (AMD EPYC).", "Together these used 9.9 vCPU-minutes."]}}